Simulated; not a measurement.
{"formula": "CdZnSe2", "space_group": "P3m1", "property": "relaxed structure and formation energy", "method": {"name": "r²SCAN+rVV10", "program": "dft", "known_error": "On compounds with a large volume per atom in our tests, it missed measured formation enthalpies by 0.06 eV per atom and volumes by 1.7% on average. Its competing phases and elements may have used any of our builds. Put on one zero, their energies agreed within 0.13 meV per atom in nine of ten, but about one magnetic run in fifty ended in another state."}, "notes": ["A learned potential took the relaxation's first steps, and DFT finished it. No distortion of lower symmetry was looked for, except any that an order of spins or orbitals brings, so the crystal may be unstable against one.", "The hull is built from a list of measured and predicted phases of these elements, in the same method. Most of those were relaxed by a learned potential and then loosely by DFT, which in a few left the potential's cell as it was.", "A label such as Se1 counts that element's sites, in the structure's order.", "The formation energy is relative to hcp Cd, hcp Zn and trigonal Se.", "The gap in r²SCAN+rVV10 is typically 20 to 30% too narrow, by our tests."], "values": {"formation_energy_eV_per_atom": -0.748, "energy_above_hull_meV_per_atom": 29, "cohesive_energy_eV_per_atom": 2.85, "band_gap_eV": 1.22, "gap_is_direct": true, "least_direct_gap_eV": 1.22, "density_g_per_cm3": 5.5, "volume_Å3_per_atom": 25.32, "magnetic_order": "none", "dimensions_of_bonding": 3, "is_polar": true, "nearest_neighbours_Å": {"Zn–Se": 2.44, "Cd–Se": 2.6}, "neighbours": {"Cd": "4 Se (3 at 2.60 and 1 at 2.63 Å) [CdSe₄ tetrahedron, angles 105 to 114°]", "Zn": "4 Se (1 at 2.44 and 3 at 2.50 Å) [ZnSe₄ tetrahedron]", "Se1": "3 Zn at 2.50 Å and 1 Cd at 2.63 Å", "Se2": "1 Zn at 2.44 Å and 3 Cd at 2.60 Å"}, "lowest_mixture_of_other_formulas": [{"formula": "CdSe", "space_group": "P6_3mc", "share_of_atoms": 0.5, "formation_energy_eV_per_atom": -0.726, "structure_is_from": "the Materials Project"}, {"formula": "ZnSe", "space_group": "F-43m", "share_of_atoms": 0.5, "formation_energy_eV_per_atom": -0.828, "structure_is_from": "the Materials Project"}], "energy_above_that_mixture_meV_per_atom": 29}, "measured": ["Measured on ZnCdSe2 (alloy, F-43m): band gap 2.1 eV (experimental value quoted from Adachi's 2009 compilation)."], "structure": {"cell": {"a": 4.13, "c": 6.857}, "sites": [["Cd", "1a", 0, 0, 0], ["Zn", "1b", "1/3", "2/3", 0.492], ["Se", "1a", 0, 0, 0.3836], ["Se", "1b", "1/3", "2/3", 0.8476]], "relaxed_in": "r²SCAN+rVV10", "before_relaxation": {"source": "a calculated one from the Open Quantum Materials Database", "space_group": "P3m1", "cell": {"a": 4.2, "c": 6.93}, "sites": [["Cd", "1a", 0, 0, 0], ["Zn", "1b", "1/3", "2/3", 0.4933], ["Se", "1a", 0, 0, 0.385], ["Se", "1b", "1/3", "2/3", 0.8515]]}}, "notes_on_the_results": {"notes": ["Through its 4 Se, Cd shares corners with 6 Cd (Cd–Se–Cd 105°) and 6 Zn. Through its 4 Se, Zn shares corners with 6 Cd and 6 Zn (Zn–Se–Zn 112°).", "Another structure of this formula, one built by analogy in space group I-42d, lies 25 meV per atom below the crystal. That structure has a formation energy of −0.773 eV per atom and 25.2 Å³ per atom, and is listed with 8 atoms in its primitive cell. On its own mesh of k-points, that structure's gap is 1.4 eV in r²SCAN+rVV10.", "No moments survive from a start with parallel spins.", "The band gap is direct, at Γ."]}, "run_times": {"relaxation_and_ground_state": ["The learned potential PET-MAD, first guess at the structure, which DFT may not use (4 atoms): 12 s on 4 vCPUs (AMD EPYC).", "r²SCAN+rVV10 single point, 2 runs (4 atoms): 6 s (450 k-points) and 10 s (144 k-points, spin-polarised) on 4 vCPUs (AMD EPYC).", "r²SCAN+rVV10 relaxation (4 atoms, 144 k-points, 5 steps): 8 s on 4 vCPUs (AMD EPYC).", "r²SCAN+rVV10 single point with band energies, 2 runs (4 atoms, 144 k-points): 4 s (bands at 4 k-points) and 7 s (bands at 82 k-points) on 4 vCPUs (AMD EPYC).", "Together these used 3.1 vCPU-minutes."]}}